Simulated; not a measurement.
{"film": "amorphous Ga–Zn oxide (Ga:Zn = 1:1)", "defect": "one added H", "series": "Added H atoms in amorphous Ga–Zn oxide (Ga:Zn = 1:1), from site to site", "method": "Plane-wave PAW DFT in our DFT code, at the one k-point (¼, ¼, ¼) and at the film's own fixed lattice. r²SCAN found the structures, with the middle of a smooth cutoff at 330 eV in the searches and then at 540 eV. HSE06, DD-PBE0 and HISS are single points at those structures, at 510 eV. DD-PBE0 has 1/ε∞ = 0.306 of exact exchange, by the film's calculated ε∞, and HISS is a double range-separated hybrid. An even number of electrons was relaxed without spin, and then tested for a lower magnetic state in r²SCAN, but in the hybrids only at saddles with a narrow gap. \"HSE06, relaxed\" is no single point, but has each structure converged again in HSE06. At each charge DFT relaxed starting structures about the site, and for a full shell that stayed there a learned potential proposed more. The lowest form at the site was taken, which needn't be the lowest in the cell. Where hops were searched, it then settled, step by step, into any lower minimum that it reaches with its electrons kept, either over less than 0.2 eV or, if that minimum is no hop away, by a way no higher than its lowest hop. Values are for the settled form unless they say otherwise. H was searched throughout one sphere, of radius 3.5 Å about an O, so its forms lie at different places. At +1 it's a hydroxyl. At −1 it was searched as H⁻ on metal, and separately as a hydroxyl beside two electrons that metals trap within 4.2 Å of the H, and a level takes the lower of those in each method unless it says otherwise. That second search mostly began by drawing two metals together as the O between them made way. It had no learned potential, hops or settling, so how fast its form arises is unknown, and charge 0 wasn't started from it. A hop moves an O or H by over 1.5 Å to another site, or changes what an H is bonded to. It keeps any trapped electrons at every minimum and saddle on its way, and in r²SCAN has a barrier back of at least 0.15 eV. Its barrier is r²SCAN's highest saddle over the start, with no zero-point energy or correction for images. Where it has several, those within 0.1 eV of that one were tested too, and some lower ones, as where its prefactor is large. Its rate adds the waiting time over any of them that lengthens the wait by a quarter or more in some method. An untested one may still be the slowest. A rate is along that one way, and counts no time in any minimum but the start. A hop's end may fall further. A single hop may be undone, so these aren't the activation energies of diffusion. Climbing-image nudged elastic bands (NEBs) ran towards the likeliest neighbouring minima. A saddle was sought at each hump, and any that converged was relaxed down both sides, until saddles, or NEBs with no hump, joined the two ends, or a few rounds had run. The lowest hops found are given, with each sort of end in turn. Rates are from harmonic transition-state theory with quantum modes and no thermal expansion, times Skodje and Truhlar's tunnelling factor for a parabolic barrier. A prefactor is one saddle's rate divided by exp(−barrier/kT), so it includes the zero-point energy, which the barrier leaves out. Every method's rate has r²SCAN's prefactor, in which any other mode within 15 cm⁻¹ of zero counts as 15. The modes are the whole cell's, at the lower cutoff. Structures and charges are r²SCAN's. In, Ga and Zn count as bonded to O within 2.65, 2.35 and 2.5 Å, and to H within 2.45, 2.2 and 2.25. A bond to O is broken or made if it passes that by 0.15 Å on both sides. Coordinates are in Å from the O, the vacant site, the H or the middle of two H.", "film's_making": "The film is modelled by 8 cubic, periodic and stoichiometric cells of 162 atoms, with no surface and no hydrogen of their own. A learned potential cooled each from a melt, at 10 K/ps from 1,900 to 700 K, at no pressure. r²SCAN relaxed the cells to zero pressure, though a cube keeps a shear stress of about 1 GPa, and aged them: it put a vacancy (neutral, and +2) or a proton at each O, or a hydride beside each metal atom, relaxed, undid that and relaxed again, and kept any form that was over 0.04 eV lower with no O–O or metal–metal bond. A wider search can still find lower ones. A sputtered or ALD film isn't made so, and its structure may differ.", "known_errors": "At 34 sites r²SCAN's search was repeated with twice the effort and another seed. Of their 50 lowest barriers, 37 stayed within 0.05 eV. The rest moved by a median of 24%, and three several-fold, mostly as the defect began in another form. At the full cutoff and with opposite finite differences, 12 hops' r²SCAN prefactors moved by 0.08 of a decade (root mean square; 20%), but the harmonic approximation itself wasn't tested. Converged again in cells eight times as large, in r²SCAN at the lower cutoff, 61 barriers moved by 0.10 eV (root mean square; 12% of their mean), and most where the defect rearranges the film widely. Nine more had saddles whose filled level lay over r²SCAN's conduction edge or within 0.3 eV of it, and at least four of those ionised. Even with their electrons kept at the defect, the nine fell by 25% on average (17% in HSE06 at those structures), and two by over 75%. At the same structures, 31 r²SCAN barriers differed in VASP by 0.05 eV (root mean square; 6%). Against the RPA at the same structures, 36 barriers of defects with H were on average 12% lower in r²SCAN, and 7 to 8% in HSE06 and DD-PBE0, while HISS's scattered by 12%. For 24 of bare vacancies, the root mean square difference was 5% in HSE06 and DD-PBE0, 10% in r²SCAN and 14% in HISS. ", "lab_check": "We found no measurement of single hops in a film, or of H⁻'s, so only H⁺'s long-range diffusion was tested. For H⁺ in crystalline In₂O₃, HSE06's diffusivity at 450 °C was 6 times the measured one, within our bar of 30 times, but its activation energy was 44% (0.21 eV) too high, which misses our bar of 25%. In amorphous InGaZnO₄, HSE06's diffusivity (a geometric mean of eight cells) was off from four measured ones by a factor of 12 (from the logarithms' root mean square), within the bar of 30, being about 12 times too low at 100 °C and 19 times too high at 400. Its activation energy was 54% (0.44 eV) over the slope through those four, which misses the bar of 25%, and the other methods' were 46 to 68% over. The search was widened after the first comparison, in which HSE06 had a factor of 14 and 61%. The four are from one study, by way of a later paper's figure, of films rich in H whose ratio we took to be 1:1:1, and don't lie on one line: deuterium's slope up to 200 °C is 0.89 eV, and H's from 300 °C is 1.29. In crystalline ZnO, where we set no bar as measured slopes disagree, HSE06's diffusivity at 300 °C was about 85 times two measured ones, which traps may lower. Models of films' anneals and transistors' drift that were built on like calculations have missed their tests against measurements.", "cell": {"atoms": "Ga36 Zn36 O90", "side_Å": 12.69, "film's_density_g/cm³": 5.17}, "site": "cell 7, site 87, an O that was chosen at random, apart from its cell's others", "charges": [{"charge": "+1", "start": {"hydrogen_is": "a hydroxyl", "hydrogen": [{"nearest_O_Å": 0.966, "next_O_Å": 2.74, "between_those_O_Å": 2.95, "nearest_O's_metals": "Ga at 1.88 Å (4 O), Zn at 2.00 Å (5 O)", "Bader_charge_e": 0.58}]}, "search": "19 relaxations at neighbouring places, 35 NEBs and 47 saddles", "hops": [{"hop": "the proton moves to another O", "saddles_on_the_way": 1, "H_moves_Å": [2.18], "film's_change": {"furthest_move": "Ga by 0.92 Å", "move_over_0.5_Å": "1 Ga", "bonds_broken": "1 Ga–O", "bonds_made": "1 Ga–O"}, "saddle": {"its_unstable_mode_moves_most": "Ga", "hydrogen": [{"nearest_O_Å": 0.969, "next_O_Å": 2.48, "between_those_O_Å": 3.01, "nearest_O's_metals": "Ga at 1.91 Å (4 O), Ga at 1.97 Å (4 O), Zn at 2.40 Å (5 O)", "Bader_charge_e": 0.59}], "moving_O's_metals": "Ga at 1.81 Å (4 O), Zn at 1.88 Å (5 O)", "atoms_within_3.5_Å_of_the_moving_O_xyz": "O 0.00 0.00 0.00; Ga 0.53 -1.14 1.30; Zn 1.39 0.53 -1.15; H 0.54 -1.72 -1.70; Ga -0.63 2.31 1.24; O 2.27 -0.43 1.73; O 0.86 -1.35 -2.54; O -2.13 1.33 1.75; O 0.97 2.02 2.13; O -0.04 -0.77 3.04; O -0.87 3.03 -0.42; O 0.62 -2.96 1.16; Ga -3.18 0.03 0.87; Zn -0.55 2.41 -2.19; O 0.95 1.50 -2.82; O -2.69 -1.68 1.30; O 2.79 1.95 -0.43; O -3.32 0.52 -0.86", "imaginary_wavenumber_cm⁻¹": 113}, "end": {"hydrogen_is": "a hydroxyl", "hydrogen": [{"nearest_O_Å": 0.967, "next_O_Å": 2.6, "between_those_O_Å": 2.72, "nearest_O's_metals": "Ga at 1.93 Å (4 O), Ga at 2.02 Å (4 O), Zn at 2.25 Å (5 O)", "Bader_charge_e": 0.58}]}, "end_over_the_start_eV": {"r²SCAN": 0.22, "HSE06": 0.22, "DD-PBE0": 0.2, "HISS": 0.15, "HSE06, relaxed": 0.22}, "barrier_eV": {"r²SCAN": 0.71, "HSE06": 0.78, "DD-PBE0": 0.82, "HISS": 0.86, "HSE06, relaxed": 0.78}, "barrier's_range_across_methods": {"eV": 0.15, "percent_of_their_mean": 19}, "zero-point_change_eV": -0.03, "rates": {"100 °C": {"prefactor_THz": 1.9, "log10_of_the_rate_per_second": {"r²SCAN": 2.6, "HSE06": 1.7, "DD-PBE0": 1.2, "HISS": 0.6, "HSE06, relaxed": 1.7}, "range_in_decades": 2.0, "H's_rate_over_D's": 1.1}, "250 °C": {"prefactor_THz": 1.6, "log10_of_the_rate_per_second": {"r²SCAN": 5.3, "HSE06": 4.7, "DD-PBE0": 4.3, "HISS": 3.9, "HSE06, relaxed": 4.7}, "range_in_decades": 1.4, "H's_rate_over_D's": 1.1}, "400 °C": {"prefactor_THz": 1.5, "log10_of_the_rate_per_second": {"r²SCAN": 6.8, "HSE06": 6.3, "DD-PBE0": 6.0, "HISS": 5.7, "HSE06, relaxed": 6.3}, "range_in_decades": 1.1, "H's_rate_over_D's": 1.0}}}, {"hop": "the proton moves to another O", "saddles_on_the_way": 3, "at_the_highest": "a rearrangement on the way", "H_moves_Å": [1.5], "film's_change": {"furthest_move": "O by 1.26 Å", "move_over_0.5_Å": "3 O and 1 Ga", "bonds_broken": "2 Ga–O and 1 Zn–O", "bonds_made": "2 Ga–O"}, "saddle": {"its_unstable_mode_moves_most": "Ga", "hydrogen": [{"nearest_O_Å": 0.979, "next_O_Å": 2.34, "between_those_O_Å": 3.27, "nearest_O's_metals": "Zn at 1.93 Å (4 O), Ga at 1.99 Å (4 O), Zn at 2.12 Å (4 O)", "Bader_charge_e": 0.62}], "moving_O's_metals": "Ga at 1.83 Å (4 O), Zn at 1.88 Å (4 O)", "atoms_within_3.5_Å_of_the_moving_O_xyz": "O 0.00 0.00 0.00; Ga 0.61 -1.13 1.31; Zn 1.45 0.43 -1.11; H -0.74 -1.08 -1.94; Ga -0.54 2.19 1.17; O 2.36 -0.44 1.61; O -2.08 1.35 1.75; O 1.04 1.96 2.09; O 0.06 -0.71 3.05; O -0.80 3.02 -0.43; O 0.81 1.25 -2.79; O 0.70 -2.94 1.23; Ga -3.14 0.03 0.90; O -1.27 -1.24 -2.75; O -2.56 -1.64 1.34; Zn -0.48 2.44 -2.22; O 2.84 1.89 -0.48; O -3.31 0.60 -0.81", "imaginary_wavenumber_cm⁻¹": 127}, "end": {"hydrogen_is": "a hydroxyl", "hydrogen": [{"nearest_O_Å": 0.974, "next_O_Å": 2.41, "between_those_O_Å": 3.34, "nearest_O's_metals": "Zn at 1.93 Å (4 O), Ga at 1.99 Å (4 O), Zn at 2.12 Å (4 O)", "Bader_charge_e": 0.62}]}, "end_over_the_start_eV": {"r²SCAN": 0.35, "HSE06": 0.35, "DD-PBE0": 0.34, "HISS": 0.31, "HSE06, relaxed": 0.35}, "barrier_eV": {"r²SCAN": 0.72, "HSE06": 0.78, "DD-PBE0": 0.82, "HISS": 0.87, "HSE06, relaxed": 0.78}, "barrier's_range_across_methods": {"eV": 0.15, "percent_of_their_mean": 19}, "zero-point_change_eV": -0.01, "rates": {"100 °C": {"prefactor_THz": 0.97, "log10_of_the_rate_per_second": {"r²SCAN": 2.3, "HSE06": 1.5, "DD-PBE0": 0.9, "HISS": 0.3, "HSE06, relaxed": 1.5}, "range_in_decades": 2.0, "H's_rate_over_D's": 1.0}, "250 °C": {"prefactor_THz": 0.88, "log10_of_the_rate_per_second": {"r²SCAN": 5.0, "HSE06": 4.5, "DD-PBE0": 4.1, "HISS": 3.6, "HSE06, relaxed": 4.4}, "range_in_decades": 1.4, "H's_rate_over_D's": 1.0}, "400 °C": {"prefactor_THz": 0.83, "log10_of_the_rate_per_second": {"r²SCAN": 6.5, "HSE06": 6.1, "DD-PBE0": 5.8, "HISS": 5.4, "HSE06, relaxed": 6.1}, "range_in_decades": 1.1, "H's_rate_over_D's": 1.0}}}, {"hop": "the proton moves to another O", "saddles_on_the_way": 3, "at_the_highest": "a rearrangement on the way", "H_moves_Å": [4.76], "film's_change": {"furthest_move": "Ga by 1.06 Å", "move_over_0.5_Å": "1 Ga and 1 Zn", "bonds_broken": "2 Ga–O and 1 Zn–O", "bonds_made": "1 Ga–O and 1 Zn–O"}, "saddle": {"its_unstable_mode_moves_most": "Ga", "hydrogen": [{"nearest_O_Å": 0.978, "next_O_Å": 1.91, "between_those_O_Å": 2.64, "nearest_O's_metals": "Ga at 1.86 Å (4 O)", "Bader_charge_e": 0.57}], "atoms_within_3.5_Å_of_the_moving_H_xyz": "H 0.00 0.00 0.00; O -0.25 0.79 0.53; O -1.10 -1.19 -1.01; Ga -1.93 0.68 -0.27; O 1.20 -1.73 0.61; Ga 2.21 0.07 0.44; O 1.90 0.58 -1.45; Ga -0.55 -2.51 0.17; Ga 0.37 -1.03 2.62; Zn 0.08 -1.30 -2.54; Zn 1.30 2.39 -1.00; O 2.29 1.94 0.71; O -1.07 -2.18 1.92; O 1.86 0.10 2.52; O -2.25 1.64 -1.76; O -3.31 -0.10 0.61", "imaginary_wavenumber_cm⁻¹": 109}, "end": {"hydrogen_is": "a hydroxyl", "hydrogen": [{"nearest_O_Å": 0.967, "next_O_Å": 2.52, "between_those_O_Å": 3.19, "nearest_O's_metals": "Ga at 1.90 Å (4 O), Ga at 2.20 Å (6 O)", "Bader_charge_e": 0.58}]}, "end_over_the_start_eV": {"r²SCAN": -0.1, "HSE06": -0.13, "DD-PBE0": -0.17, "HISS": -0.26, "HSE06, relaxed": -0.13}, "barrier_eV": {"r²SCAN": 0.78, "HSE06": 0.77, "DD-PBE0": 0.78, "HISS": 0.78, "HSE06, relaxed": 0.77}, "barrier's_range_across_methods": {"eV": 0.02, "percent_of_their_mean": 2}, "zero-point_change_eV": 0.02, "rates": {"100 °C": {"prefactor_THz": 0.76, "log10_of_the_rate_per_second": {"r²SCAN": 1.4, "HSE06": 1.5, "DD-PBE0": 1.4, "HISS": 1.3, "HSE06, relaxed": 1.5}, "range_in_decades": 0.2, "H's_rate_over_D's": 1.0}, "250 °C": {"prefactor_THz": 0.83, "log10_of_the_rate_per_second": {"r²SCAN": 4.4, "HSE06": 4.5, "DD-PBE0": 4.5, "HISS": 4.4, "HSE06, relaxed": 4.5}, "range_in_decades": 0.2, "H's_rate_over_D's": 1.0}, "400 °C": {"prefactor_THz": 0.85, "log10_of_the_rate_per_second": {"r²SCAN": 6.1, "HSE06": 6.2, "DD-PBE0": 6.1, "HISS": 6.1, "HSE06, relaxed": 6.2}, "range_in_decades": 0.1, "H's_rate_over_D's": 1.0}}}]}, {"charge": "−1", "start": {"hydrogen_is": "H on metal", "hydrogen": [{"nearest_O_Å": 2.669, "its_metals": "Ga at 1.60 Å (3 O), Zn at 1.75 Å (3 O)", "Bader_charge_e": -0.46}]}, "search": "43 relaxations at neighbouring places, 16 NEBs and 23 saddles", "ionising": "It can give electrons to the conduction band, as it becomes a hydroxyl. In r²SCAN the lowest such way found has its top 1.81 eV over the start. That is only an upper bound, and has no rate, since the band lies well over its true edge at this k-point.", "hops": [{"hop": "H moves among the metals", "saddles_on_the_way": 1, "H_moves_Å": [2.55], "film's_change": {"furthest_move": "O by 1.89 Å", "move_over_0.5_Å": "5 O", "bonds_broken": "1 Ga–O and 1 Zn–O", "bonds_made": "1 Ga–O and 2 Zn–O"}, "saddle": {"its_unstable_mode_moves_most": "H", "hydrogen": [{"nearest_O_Å": 2.343, "its_metals": "Ga at 1.73 Å (4 O), Ga at 2.03 Å (4 O)", "Bader_charge_e": -0.5}], "atoms_within_3.5_Å_of_the_moving_H_xyz": "H 0.00 0.00 0.00; Ga -0.90 1.35 -0.60; Ga 1.90 0.45 -0.56; O -0.59 -2.20 0.55; O 0.85 1.77 -1.34; O -0.87 1.87 1.31; Zn -1.60 -1.02 1.54; Ga 1.17 -2.35 0.13; O -1.99 0.29 -1.73; O 2.03 -1.36 -1.17; O 2.33 0.82 1.19; Zn 0.96 1.88 1.85; O 2.30 -2.13 1.55", "imaginary_wavenumber_cm⁻¹": 142}, "end": {"hydrogen_is": "H on metal", "hydrogen": [{"nearest_O_Å": 2.345, "its_metals": "Ga at 1.56 Å (3 O), Ga at 1.94 Å (4 O)", "Bader_charge_e": -0.43}]}, "end_over_the_start_eV": {"r²SCAN": 0.17, "HSE06": 0.23, "DD-PBE0": 0.29, "HISS": 0.34, "HSE06, relaxed": 0.23}, "barrier_eV": {"r²SCAN": 0.74, "HSE06": 0.77, "DD-PBE0": 0.82, "HISS": 0.92, "HSE06, relaxed": 0.77}, "barrier's_range_across_methods": {"eV": 0.18, "percent_of_their_mean": 22}, "zero-point_change_eV": -0.05, "rates": {"100 °C": {"prefactor_THz": 41.0, "log10_of_the_rate_per_second": {"r²SCAN": 3.6, "HSE06": 3.3, "DD-PBE0": 2.6, "HISS": 1.2, "HSE06, relaxed": 3.3}, "range_in_decades": 2.4, "H's_rate_over_D's": 1.3}, "250 °C": {"prefactor_THz": 29.0, "log10_of_the_rate_per_second": {"r²SCAN": 6.3, "HSE06": 6.1, "DD-PBE0": 5.6, "HISS": 4.6, "HSE06, relaxed": 6.1}, "range_in_decades": 1.7, "H's_rate_over_D's": 1.2}, "400 °C": {"prefactor_THz": 25.0, "log10_of_the_rate_per_second": {"r²SCAN": 7.8, "HSE06": 7.7, "DD-PBE0": 7.3, "HISS": 6.5, "HSE06, relaxed": 7.7}, "range_in_decades": 1.3, "H's_rate_over_D's": 1.1}}}, {"hop": "from H on metal to a hydroxyl", "saddles_on_the_way": 1, "H_moves_Å": [2.37], "film's_change": {"furthest_move": "O by 0.46 Å"}, "saddle": {"its_unstable_mode_moves_most": "H", "hydrogen": [{"nearest_O_Å": 1.374, "next_O_Å": 2.47, "between_those_O_Å": 2.66, "nearest_O's_metals": "Ga at 1.83 Å (4 O), Zn at 1.96 Å (4 O), Zn at 2.17 Å (5 O)", "its_metals": "Ga at 1.75 Å (3 O), Zn at 1.95 Å (3 O), Ga at 2.19 Å (4 O)", "Bader_charge_e": -0.01}], "atoms_within_3.5_Å_of_the_moving_H_xyz": "H 0.00 0.00 0.00; O 0.15 1.13 0.77; Ga -0.15 -0.12 -1.74; Zn -0.56 -1.86 0.18; Ga -1.36 0.54 1.63; Zn 2.06 0.67 0.93; O -0.58 1.68 -1.72; O -0.80 -1.16 2.10; O -2.71 0.30 0.40; O 1.67 0.11 -2.32; Zn 0.67 2.74 -0.59; O 2.85 -0.83 0.22; O 0.58 -3.29 -0.29; O -1.04 -1.07 -3.03; Ga 2.95 -0.95 -1.57", "imaginary_wavenumber_cm⁻¹": 1127}, "end": {"hydrogen_is": "a hydroxyl", "hydrogen": [{"nearest_O_Å": 1.01, "next_O_Å": 1.51, "between_those_O_Å": 2.47, "nearest_O's_metals": "Ga at 1.84 Å (4 O), Zn at 1.99 Å (4 O), Zn at 2.46 Å (5 O)", "Bader_charge_e": 0.62}], "trapped_electrons": {"of_the_highest_filled_level": "Ga with 3 O has 24% (and gains 0.81 e), Zn with 3 O has 19% (and gains 0.36 e)", "closest_of_those_metals": "Ga–Zn at 2.43 Å, against 3.25 in the perfect film"}}, "end_over_the_start_eV": {"r²SCAN": 0.1, "HSE06": 0.04, "DD-PBE0": 0.09, "HISS": 0.18, "HSE06, relaxed": 0.04}, "barrier_eV": {"r²SCAN": 1.04, "HSE06": 1.08, "DD-PBE0": 1.14, "HISS": 1.28, "HSE06, relaxed": 1.08}, "barrier's_range_across_methods": {"eV": 0.23, "percent_of_their_mean": 21}, "zero-point_change_eV": -0.07, "rates": {"100 °C": {"prefactor_THz": 110.0, "log10_of_the_rate_per_second": {"r²SCAN": 0.0, "HSE06": -0.5, "DD-PBE0": -1.4, "HISS": -3.2, "HSE06, relaxed": -0.5}, "range_in_decades": 3.2, "H's_rate_over_D's": 3.0}, "250 °C": {"prefactor_THz": 44.0, "log10_of_the_rate_per_second": {"r²SCAN": 3.6, "HSE06": 3.3, "DD-PBE0": 2.6, "HISS": 1.4, "HSE06, relaxed": 3.3}, "range_in_decades": 2.3, "H's_rate_over_D's": 2.0}, "400 °C": {"prefactor_THz": 31.0, "log10_of_the_rate_per_second": {"r²SCAN": 5.7, "HSE06": 5.4, "DD-PBE0": 4.9, "HISS": 3.9, "HSE06, relaxed": 5.4}, "range_in_decades": 1.8, "H's_rate_over_D's": 1.7}}}]}], "note_on_the_runs": "A run of rough relaxations has up to four, with the time of all and the steps of the longest.", "run_times": ["rough r²SCAN relaxations of a search, in our DFT code, 17 runs (163 atoms): 184 to 2,170 s each on 4 vCPUs (AMD EPYC, Intel Xeon).", "rough r²SCAN bands, with their saddles and descents, in our DFT code, 51 runs (163 atoms): 388 to 3,501 s each on 4 vCPUs (AMD EPYC, Intel Xeon).", "r²SCAN saddle search and single point, in our DFT code, 6 runs (163 atoms): 274 to 554 s each on 8 vCPUs (AMD EPYC, Intel Xeon).", "single points in HSE06, DD-PBE0, HISS, with the search for lower states, in our DFT code, 10 runs (163 atoms): 38 to 52 s each on one H100.", "HSE06 saddle search and single point, in our DFT code, 5 runs (163 atoms): 24 to 36 s each on one H100.", "r²SCAN relaxation and single point, in our DFT code, 5 runs (163 atoms): 229 to 534 s each on 8 vCPUs (Intel Xeon).", "HSE06 relaxation and single point, in our DFT code, 5 runs (163 atoms): 21 to 27 s each on one H100.", "the whole cell's rough r²SCAN force constants, by finite differences, in our DFT code, 7 runs (163 atoms): 163 to 216 s each on one H100."]}